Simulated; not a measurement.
{"formula": "Sc4C3", "space_group": "I-43d", "property": "point defect", "of": {"defect": "interstitial H"}, "method": {"name": "HSE06 supercell at one k-point, with the atoms held where r²SCAN left them after a search in PBEsol, and corrected for its size", "program": "VASP 6.6.1, with our DFT code for the band gap and the permittivities, our DFT code for the step to the valence-band top, and pydefect 0.10.1 for the correction", "known_error": "Hydrogen's levels were 0.09 eV from measured ones on average in eight semiconductors. Any check of this hybrid's levels against measurement, here or in the notes, used r²SCAN's step from the supercell's highest filled level to the valence-band top. None was repeated with the hybrid's own step, which is used here. That step is calculated in our DFT code, and is taken to be the same in VASP."}, "notes": ["Charges from +1 to −1 were calculated, in a supercell of 56 atoms whose images lie 10.2 Å apart. There, at one mean-value k-point, away from Γ, VASP relaxed eleven defect structures with PBEsol, and then, with r²SCAN, the best at each charge that the defect held. A relaxation stops, often at its first step in the second functional, once it is predicted to gain under 4 meV more in the first or 8 meV in the second, and that gain is counted. One that runs out of steps may have up to 50 meV left. The size correction (after Kumagai and Oba) uses a static permittivity of 52.", "Only the nearest neighbours are listed, so longer bonds may be left out.", "The remaining notes are on the crystal's structure and ground state.", "In an intermetallic compound, boride, carbide or silicide of a transition metal, the gap in r²SCAN can be too wide as well as too narrow."], "structure": {"cell": {"a": 7.203}, "sites": [["Sc", "16c", 0.0491, 0.0491, 0.0491], ["C", "12a", 0.375, 0, 0.25]], "relaxed_in": "r²SCAN", "starting_structure": "a calculated one from the Materials Project"}, "values": {"host_band_gap_eV": 1.01, "stable_charges": [1, -1], "transition_levels": [{"charges": "+1/-1", "above_valence_band_eV": 0.43, "below_conduction_band_eV": 0.58}]}, "ground_state": {"method": "r²SCAN", "program": "our DFT code", "energy_above_hull_meV_per_atom": 0, "magnetic_order": "none"}, "notes_on_the_results": {"notes": ["VASP then ran HSE06 on three of the defect's structures and on the perfect cell, with the atoms held. Those are the states that were stable in r²SCAN or might become so, and the hybrid hasn't tested any other charge. The valence-band top is the perfect cell's highest level, moved by HSE06's own step from its k-point to the true top, and the gap of 1.0 eV is HSE06's by our DFT code. The step from the perfect cell's highest filled level to the valence-band top is 0.75 eV, by two HSE06 runs in our DFT code on r²SCAN's structures: the perfect supercell at its one k-point, and the crystal's own cell on a k-mesh. Having only one k-point shifts that level, usually downwards through the exact exchange, and counting the step from it cancels that error.", "As the Fermi level rises through the gap, the defect's charge goes from +1 to −1. (+1/−1) lies 0.43 eV above the valence-band top and 0.58 eV below the conduction-band bottom. It takes more than one electron at once (negative U), and there the charge 0 lies 0.43 eV higher by a hydrogen-like estimate.", "Counting from the valence-band top, the study from r²SCAN's energies, in the same gap, has (+1/−1) at 0.34 eV.", "At a charge of +1, it has 1 C at 1.12 Å. At a charge of −1, it has 4 Sc at 1.88 to 1.91 Å."]}, "run_times": {"this_property": ["Our DFT code, r²SCAN single point (14 atoms, 4×4×4 k-mesh): 8 s on 4 vCPUs (AMD EPYC).", "Our DFT code, HSE06 single point with band energies (14 atoms, 5×5×5 k-mesh, bands at 2 k-points): 63 s on 16 vCPUs (AMD EPYC).", "Our DFT code, r²SCAN single point with band energies (14 atoms, 5×5×5 k-mesh, bands at 4 k-points): 8 s on 4 vCPUs (AMD EPYC).", "Our DFT code, r²SCAN DFPT Γ-point phonons, permittivity and Born charges with their ground state (14 atoms, 6×6×6 k-mesh, 10×10×10 k-mesh for the density and further k-points of its own for the field's response): 57 s on 16 vCPUs (AMD EPYC).", "pydefect, finite-size charge corrections, 13 runs: 2 s each on 4 vCPUs, summing to 26 s.", "Our DFT code, HSE06 single point of the perfect supercell for the step to the valence-band top (56 atoms, 1 k-point): 11 s on 16 vCPUs (Intel Xeon).", "Our DFT code, HSE06 single point with band edges for the step to the valence-band top (14 atoms, 125 k-points): 17 s on 16 vCPUs (Intel Xeon).", "Its runs, timed or not, include those on the perfect crystal, and the semilocal search for the defect's structures."]}}